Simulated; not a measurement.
{"material": "amorphous La₅₃Zr₄₀Ge₇ oxide", "nominal_atomic_percent": {"Ge": 2.56, "La": 19.38, "O": 63.44, "Zr": 14.63}, "how_its_cells_were_made": "The learned potential PET-MAD-S 1.6 cooled 6 melts of about 101 atoms (starting temperature 3900 to 4500 K) at 86 to 98 K/ps, with its pressure corrected to DFT's, to 45% of their starting temperature, and then to 300 K in a few ps. VASP, in r²SCAN+rVV10 without spin, then relaxed each glass's atoms and volume at 0 K. Springs kept the hot anions from pairing. So fast a quench leaves more disorder than a real glass has, and the composition may really crystallise or unmix.", "cell": "Number 5 of 6. One cell's values scatter about the glass's.", "atoms_in_the_cell": {"Ge": 3, "La": 18, "O": 61, "Zr": 14}, "structure": {"method": "A learned potential's quench, last relaxed in r²SCAN+rVV10 by our DFT code.", "cubic_cell_side_angstrom": 11.23, "positions_angstrom": {"Ge": [[1.41, 1.23, 7.52], [4.51, 9.98, 5.45], [7.87, 3.95, 10.26]], "La": [[9.48, 9.83, 6.88], [5.37, 10.54, 1.77], [6.98, 7.27, 4.36], [1.1, 7.66, 0.8], [9.13, 9.63, 1.93], [1.24, 4.21, 6.45], [8.83, 2.16, 1.48], [0.55, 3.76, 10.35], [11.02, 0.88, 4.18], [9.14, 6.11, 7.38], [4.27, 3.18, 10.96], [9.27, 2.27, 7.56], [1.23, 4.64, 2.72], [7.33, 0.1, 10.1], [3.38, 1.81, 4.53], [5.85, 6.83, 0.1], [3.21, 9.66, 10.07], [5.58, 3.92, 7.29]], "O": [[0.51, 1.39, 10.72], [1.14, 10.14, 0.27], [1.17, 2.97, 4.42], [3.58, 0.49, 0.63], [0.18, 5.7, 8.11], [5.54, 10.87, 4.29], [10.11, 3.8, 6.06], [7.81, 8.16, 6.45], [4.79, 6.3, 3.83], [7.21, 4.93, 3.4], [8.89, 6.01, 5.14], [9.42, 10.19, 10.88], [9.84, 4.22, 2.67], [2.46, 0.44, 8.69], [0.41, 2.57, 8.15], [1.89, 8.69, 3.1], [7.42, 6.99, 9.17], [7.4, 3.25, 5.77], [5.59, 6.59, 6.65], [5.66, 8.5, 2.67], [1.99, 2.92, 1.18], [9.42, 3.1, 10.36], [7.06, 8.95, 0.09], [2.69, 2.21, 6.79], [8.63, 2.02, 3.79], [4.75, 7.83, 9.35], [11.17, 8.04, 6.28], [9.88, 7.73, 0.43], [8.33, 0.52, 6.05], [1.8, 6.21, 4.83], [5.59, 2.29, 3.39], [7.51, 0.18, 1.41], [4.04, 4.17, 4.89], [3.99, 8.41, 4.92], [5.17, 5.16, 9.7], [3.44, 4.98, 7.27], [1.89, 0.57, 3.16], [5.14, 10.93, 9.43], [7.81, 4.16, 8.5], [7.68, 9.57, 8.67], [9.97, 7.99, 8.63], [8.0, 5.32, 0.17], [2.0, 7.36, 9.87], [0.81, 9.64, 8.77], [4.9, 2.34, 8.8], [3.81, 8.62, 0.87], [10.53, 0.69, 1.93], [11.23, 5.42, 0.69], [2.7, 7.37, 7.31], [5.41, 1.62, 6.28], [10.38, 9.63, 4.09], [2.68, 6.29, 1.89], [6.86, 2.67, 10.94], [2.64, 4.52, 9.92], [8.3, 7.45, 2.48], [0.21, 0.44, 6.52], [3.26, 11.07, 5.96], [10.98, 6.86, 2.88], [9.56, 0.33, 8.72], [5.04, 4.71, 1.33], [5.33, 9.88, 7.01]], "Zr": [[3.7, 6.33, 5.69], [6.92, 1.4, 4.9], [3.7, 7.78, 2.79], [8.83, 4.11, 4.49], [1.67, 0.83, 1.19], [11.08, 10.91, 10.01], [3.47, 6.11, 8.99], [4.38, 0.7, 7.81], [0.45, 8.02, 4.31], [0.83, 7.7, 8.1], [8.64, 8.31, 10.12], [5.36, 4.34, 3.22], [6.27, 8.19, 7.88], [9.43, 6.03, 1.63]]}}, "density": {"method": "The volume that VASP's r²SCAN+rVV10 gave after the learned potential's quench.", "known_error": "It was 4% from the measured density (root mean square) in 45 oxide glasses and dense films.", "g_per_cm3": 5.83}, "thermal_conductivity": {"method": "Calculated by the harmonic theory of Allen and Feldman, in r²SCAN+rVV10 without spin, by our plane-wave PAW DFT code. That relaxed the cell's atoms again at its volume, to 0.003 eV/Å, and found its force constants by perturbation theory, at 500 eV and Γ. They were interpolated to 4×4×4 wavevectors, with the long-ranged forces of the Born charges. A mode's diffusivity sums its couplings to the others by the heat flux, and we gave that sum's delta function a Gaussian's standard deviation of 0.99 meV, which is four spacings of the lower half of the modes. The modes have Bose–Einstein statistics, and the structure is frozen at every temperature. Anharmonicity, the long free paths of sound waves, any electrons' heat and a film's interfaces are left out.", "known_error": "It usually reads low, and it failed its check on films. For about 55 bulk oxide glasses at room temperature, it gave a median 0.8 of the measured value, and 0.65 to 1.1 for eight in ten. About a quarter of those were measured as diffusivities, which we multiplied by our own heat capacities. For 19 oxide and nitride films the median was 0.8 too, but that range was 0.5 to 1.6, and it predicted the changes between one laboratory's films no better than assuming none. In–Zn and In–Ga–Zn oxides read 0.45 to 0.75, and no oxide of Hf or Zr could be checked. Other temperatures are nearly unchecked, and the cold values can be much lower still, as Si₃N₄'s was at 100 K.", "at_300_k_w_per_m_k": 0.75, "along_x_y_and_z_at_300_k_w_per_m_k": [0.752, 0.74, 0.758], "by_temperature_w_per_m_k": {"100 K": 0.399, "150 K": 0.541, "200 K": 0.639, "250 K": 0.705, "300 K": 0.75, "400 K": 0.804, "500 K": 0.834, "600 K": 0.851}}, "dielectric_response": {"method": "Perturbation theory in r²SCAN+rVV10 by our DFT code, on a shifted 2×2×2 mesh, with the ions' part from the harmonic modes at Γ. One soft mode can dominate that part in a cell.", "known_error": "These weren't themselves checked against measurements. In 356 oxide cells both constants were a median 2% above those of a method in VASP, whose static constant erred by about 25% against measured oxides. That one was 1.6 to 1.8 times too high for five of nine films with much La or Zr, and only 0.4 to 0.6 of the four highest measured constants, those of Nb₂O₅, SrTa₂O₆, LaLuO₃ and a bismuth borate.", "electronic_dielectric_constant": 4.3, "static_dielectric_constant": 22.0, "mean_born_charges_e": {"Ge": 3.4, "La": 4.16, "O": -2.54, "Zr": 4.98}}, "run_times": ["r²SCAN+rVV10 relaxation, perturbation theory with a field and Allen–Feldman sums in our DFT code (96 atoms): 593 s on 16 vCPUs (AMD EPYC)."]}